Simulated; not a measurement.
{"film": "amorphous TeO₂", "guest": "Sb", "charge": "+3", "method": "Plane-wave PAW DFT in our DFT code, at Γ, in fixed periodic cells with one added atom of the guest. Many starts were proposed by a learned potential, and r²SCAN found every structure here, with a cutoff of 330 eV, coarse grids and a held total spin. Energies are single points at those structures, with a free spin and the program's search for lower electronic states, in r²SCAN, r²SCAN+rVV10 and PBEsol at 570 eV, and in HSE06 and DD-PBE0 at 510 eV. (The cutoffs are smooth, and the program's warnings quote their upper ends, 10% higher.) Another method may prefer another site, spin or path than r²SCAN's. DD-PBE0 is PBE0 with 1/ε∞ of exact exchange, here 0.22. A full shell with a wide gap was tested for a magnetic state only in r²SCAN. There is no spin–orbit coupling, and no thermal or zero-point term. A cell's highest filled and lowest empty Kohn–Sham levels are given where they lie at the guest, shifted for its images, which can put them outside the gap.", "cells": "The film is modelled by 6 periodic cells, with no surface, which were chosen from 8 for a low energy and a wide gap. First the learned potential PET-MAD-S 1.6 quenched them from the melt at a median rate of about 50 K/ps, with springs to keep hot anions from pairing. r²SCAN, in an earlier build of our DFT code, then aged each by keeping whichever of over 100 local disturbances lowered it, and r²SCAN+rVV10 relaxed it to zero stress. This record uses 2 of them.", "check_against_measurements": "This film and charge haven't been checked. In the method's main check, which it missed, singly charged ions' barriers in SiO₂ and As₂Se₃ were about a quarter too low. Six looser comparisons were from 56% too low to 31% too high, and four disputed or doubtful measurements were missed by factors of 2 to 9.", "known_errors": "Cells' barriers scatter by a median 21% of their mean. A missed chain leaves a barrier too high, and a missed site too low. Searched twice as hard from another seed, 11 barriers under 2.8 eV moved by a mean of 7% (37% at worst). Higher ones are usually too high: 11 moved by a mean of 12% (39% at worst), mostly downwards. The RPA, at r²SCAN's structures, differed from 113 full shells' barriers by a mean of 4%, and VASP's r²SCAN from 14 barriers by 1%. In cells four times as large, 9 barriers at charge +1 moved by a mean of 1.4%, and 3 other saddles weren't found again. Real films have rarer and deeper traps, and other defects, than a few small cells do.", "film_alone": {"atoms_in_a_cell": {"O": 68, "Te": 34}, "density_g_per_cm3": 5.61, "r²SCAN_permittivity_at_Γ_as_a_median_of_three_cells": {"static": 24.56, "optical": 4.49}, "gap_at_Γ_eV": {"r²SCAN": 3.12, "r²SCAN+rVV10": 3.09, "PBEsol": 2.74, "HSE06": 3.91, "DD-PBE0": 4.42}}, "definitions": "A cell's barrier is the highest top on the lowest chain of hops found that takes the guest from its lowest site to a site at least 10 Å away, and counts from the lowest site. The search, in r²SCAN, pulled the guest from the low sites in many directions, ran elastic bands between some of them, converged the saddles that mattered, and relaxed to both sides of each. The other methods were run only at the first site and r²SCAN's one or two highest tops, so they can miss their own highest. It's that atom's own barrier, with no field and no other defect. The charge is the whole cell's, and the barrier has no correction for its images. The film's strain energy is that of its atoms as they stand, with the guest taken away, over the untouched film. Its lasting change compares the last site with the first, each emptied and relaxed. Two of the film's atoms count as bonded up to 0.33 Å over their covalent radii's sum, unless both are Si, Ge, B or P and they share two or more N, O or C neighbours. A bond is listed as broken or made only if their distance also changes by over 0.5 Å, and a metal's contacts with metals, Si or Ge aren't listed.", "this_charge's_mean_energy_over_the_stablest_at_mid-gap_eV": {"r²SCAN": 0.0, "HSE06": 0.0}, "mean_barrier_eV": {"r²SCAN": 2.46, "r²SCAN+rVV10": 2.49, "PBEsol": 2.3, "HSE06": 2.38, "DD-PBE0": 2.36}, "methods_spread_percent_of_r²SCAN's": 8, "methods_agree_on_the_cells'_order": true, "rates": {"about": "log₁₀ of the rate a second of such a move, from each method's mean barrier, with an assumed prefactor of 10¹³ a second, no field, and the film and the charge unchanged. An error of 0.2 eV is 1.5 powers of ten at 400 °C.", "100 °C": {"r²SCAN": -20.2, "r²SCAN+rVV10": -20.6, "PBEsol": -18.1, "HSE06": -19.1, "DD-PBE0": -18.9, "r²SCAN's_slowest_and_fastest_cells": [-24.6, -15.9]}, "400 °C": {"r²SCAN": -5.4, "r²SCAN+rVV10": -5.6, "PBEsol": -4.2, "HSE06": -4.8, "DD-PBE0": -4.7, "r²SCAN's_slowest_and_fastest_cells": [-7.9, -3.0]}}, "by_cell": {"cell 1": {"search": "7 paths that a learned potential proposed, 567 pulls (239 of them drawing together atoms of the film that had lost a bond) and 15 bands met 265 sites and 61 converged saddles, in 26,548 force calls, of which the last 4,335 gained little or nothing. It had gone on from a lower site that was found after it first ended.", "barrier_eV": {"r²SCAN": 2.14, "r²SCAN+rVV10": 2.16, "PBEsol": 1.86, "HSE06": 2.05, "DD-PBE0": 2.04}, "r²SCAN": {"lowest_site": {"film's_bonds_changed": {"broken": {"Te–O": 24}, "made": {"Te–O": 27}}, "guest's_Bader_charge_e": 1.99, "cell's_moment_μB": 0, "highest_filled_level": {"over_the_film's_valence_edge_eV": -0.16, "share_on_the_guest": 0.22}, "film's_strain_energy_eV": 5.31, "atoms_within_3.6_Å_of_the_guest_xyz": "O 1.07 -0.54 1.56; O -1.09 1.54 0.66; O 1.70 1.21 -0.28; O -1.62 -0.92 1.22; O 1.18 -2.15 -1.35; Te -0.71 -2.25 -1.86; Te -2.59 0.62 1.69; O -0.48 -3.31 -0.02; O -0.88 0.70 3.21; Te 0.22 -0.90 3.33; Te 3.45 0.44 0.09; Te 1.64 2.27 2.22"}, "highest_top": {"distance_from_the_lowest_site_Å": 4.9, "film's_bonds_changed_since_then": {"broken": {"Te–O": 4}, "made": {"Te–O": 5}}, "neighbours_Å": "O 1.99, O 2.00, O 2.12, O 2.33", "guest's_Bader_charge_e": 1.98, "cell's_moment_μB": 0, "film's_strain_energy_eV": 5.87}, "hops": [{"top_eV": 0.6, "top_is": "the highest point of a pull or a band, as no saddle converged", "neighbours_at_the_top_Å": "O 1.97, O 1.99, O 2.12, O 2.22, Te 3.02", "next_site_eV": 0.21, "neighbours_there_Å": "O 1.97, O 1.99, O 2.10, O 2.27, Te 3.03", "guest_moves_Å": 0.1, "film's_largest_move_Å": 0.9}, {"top_eV": 1.15, "next_site_eV": 0.56, "neighbours_there_Å": "O 1.96, O 2.03, O 2.11, O 2.12", "guest_moves_Å": 1.5, "film's_largest_move_Å": 2.0, "lesser_sites_passed": 2}, {"top_eV": 2.14, "neighbours_at_the_top_Å": "O 1.99, O 2.00, O 2.12, O 2.33", "next_site_eV": 1.14, "neighbours_there_Å": "O 2.00, O 2.01, O 2.08, O 2.19", "guest_moves_Å": 4.1, "film's_largest_move_Å": 1.9, "lesser_sites_passed": 2}, {"top_eV": 1.59, "next_site_eV": 1.12, "neighbours_there_Å": "O 1.98, O 1.99, O 2.02", "guest_moves_Å": 1.1, "film's_largest_move_Å": 1.3, "lesser_sites_passed": 1}, {"top_eV": 1.7, "top_is": "the highest point of a pull or a band, as no saddle converged", "neighbours_at_the_top_Å": "O 1.95, O 2.04, O 2.05, Te 3.28", "next_site_eV": 0.03, "neighbours_there_Å": "O 1.95, O 2.04, O 2.05, O 2.57", "guest_moves_Å": 1.6, "film's_largest_move_Å": 1.5, "lesser_sites_passed": 2}, {"top_eV": 1.64, "neighbours_at_the_top_Å": "O 1.95, O 1.96, O 1.99, O 2.65, Te 3.02, Te 3.34", "next_site_eV": 1.52, "neighbours_there_Å": "O 1.94, O 1.97, O 2.00, Te 3.16, Te 3.17", "guest_moves_Å": 3.7, "film's_largest_move_Å": 2.0, "lesser_sites_passed": 3}], "film's_bonds_changed_at_the_end": {"broken": {"Te–O": 10}, "made": {"Te–O": 11}}, "lasting_change_in_the_film_eV": 0.06}}, "cell 2": {"search": "7 paths that a learned potential proposed, 349 pulls (146 of them drawing together atoms of the film that had lost a bond) and 8 bands met 263 sites and 41 converged saddles, in 22,679 force calls, of which the last 4,620 gained little or nothing.", "barrier_eV": {"r²SCAN": 2.79, "r²SCAN+rVV10": 2.82, "PBEsol": 2.74, "HSE06": 2.72, "DD-PBE0": 2.68}, "r²SCAN": {"lowest_site": {"film's_bonds_changed": {"broken": {"Te–O": 6}, "made": {"Te–O": 5}}, "neighbours_Å": "O 1.97, O 2.05, O 2.12, O 2.21", "guest's_Bader_charge_e": 2.01, "cell's_moment_μB": 0, "film's_strain_energy_eV": 4.64}, "highest_top": {"distance_from_the_lowest_site_Å": 5.4, "film's_bonds_changed_since_then": {"broken": {"Te–O": 10}, "made": {"Te–O": 9}}, "neighbours_Å": "O 2.01, O 2.04, O 2.09, O 2.29, O 2.65", "guest's_Bader_charge_e": 2.02, "cell's_moment_μB": 0, "highest_filled_level": {"over_the_film's_valence_edge_eV": -0.16, "share_on_the_guest": 0.17}, "film's_strain_energy_eV": 5.69, "atoms_within_3.6_Å_of_the_guest_xyz": "O 0.50 -1.90 0.42; O 0.90 0.20 1.82; O 1.30 -0.60 -1.53; O -2.09 -0.91 0.14; O -0.39 2.61 0.14; Te 1.04 -2.49 -1.50; O -1.21 -2.20 -2.09; Te -2.31 -0.37 2.28; Te 1.31 2.98 -0.60; O -1.28 -1.99 2.48"}, "hops": [{"top_is": "the highest point of a pull or a band, as no saddle converged", "neighbours_at_the_top_Å": "O 1.96, O 2.12, O 2.20, Te 3.06", "neighbours_there_Å": "O 2.00, O 2.02, O 2.04, O 2.26", "guest_moves_Å": 0.4, "film's_largest_move_Å": 3.0, "lesser_sites_passed": 1}, {"neighbours_at_the_top_Å": "O 1.96, O 1.99, O 2.07, O 2.62", "neighbours_there_Å": "O 1.95, O 1.95, O 2.02", "guest_moves_Å": 0.4, "film's_largest_move_Å": 2.2, "lesser_sites_passed": 2}, {"neighbours_at_the_top_Å": "O 1.99, O 2.10, O 2.24, O 2.42, O 2.53, Te 3.31", "neighbours_there_Å": "O 2.03, O 2.03, O 2.05, O 2.12, Te 3.19", "guest_moves_Å": 3.6, "film's_largest_move_Å": 1.5, "lesser_sites_passed": 6}, {"neighbours_at_the_top_Å": "O 2.01, O 2.04, O 2.09, O 2.29, O 2.65", "neighbours_there_Å": "O 1.92, O 2.03, O 2.07, O 2.42, Te 3.21", "guest_moves_Å": 2.0, "film's_largest_move_Å": 1.4, "lesser_sites_passed": 2}, {"neighbours_at_the_top_Å": "O 1.96, O 1.99, O 2.31, O 2.65", "neighbours_there_Å": "O 2.01, O 2.08, O 2.14, O 2.16", "guest_moves_Å": 2.5, "film's_largest_move_Å": 2.2, "lesser_sites_passed": 1}, {"neighbours_at_the_top_Å": "O 2.01, O 2.04, O 2.05, Te 3.26", "neighbours_there_Å": "O 1.96, O 2.03, O 2.05, O 2.61", "guest_moves_Å": 3.7, "film's_largest_move_Å": 2.7, "lesser_sites_passed": 4}], "film's_bonds_changed_at_the_end": {"broken": {"Te–O": 15}, "made": {"Te–O": 14}}, "lasting_change_in_the_film_eV": 1.15}}}, "doubts": ["Some of these results are doubtful; see the notes after them."], "notes_on_the_results": {"doubts": ["In cell 2 the guest leaves the film damaged, so a lower way probably exists, which may be a collective one."]}, "run_times": ["further relaxations at one charge, in r²SCAN at the searches' cutoff, in our DFT code, 2 runs (103 atoms): 90 to 94 s each on one H100.", "a stretch of the search for hops, in r²SCAN at the searches' cutoff, in our DFT code, 6 runs (103 atoms): 327 to 1,691 s each on one H100.", "searches for saddles and their ends with a learned potential, and not DFT, 6 runs (103 atoms): 296 to 703 s each on one shared H100.", "saddles from proposed paths, in r²SCAN at the searches' cutoff, in our DFT code, 3 runs (103 atoms): 107 to 252 s each on one H100.", "relaxations of the film with the guest taken out, in r²SCAN at the searches' cutoff, in our DFT code, 3 runs (102 atoms): 535 to 773 s each on 4 vCPUs (AMD EPYC 9755).", "single points in r²SCAN, with the search for lower states, in our DFT code, 9 runs (102 to 103 atoms): 152 to 515 s each on 8 vCPUs (AMD EPYC 9755).", "single points in r²SCAN, then r²SCAN+rVV10, then PBEsol, with the search for lower states, in our DFT code, 5 runs (103 atoms): 105 to 164 s each on 8 vCPUs (AMD EPYC 9755).", "single points in HSE06, then DD-PBE0, with the search for lower states, in our DFT code, 5 runs (103 atoms): 15 to 19 s each on one H100."]}